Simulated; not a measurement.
{"formula": "Y8Zn2In", "space_group": "C2/m", "property": "Bader charges", "method": {"name": "r²SCAN, with Bader's analysis of the density", "program": "our DFT code", "known_error": "In our tests on over 100 crystals, our DFT code's and VASP's mean charges of an element differed by 0.01 e in the median, and by about 0.3 e at most, in perchlorates, where our DFT code's match a calculation with all the electrons."}, "notes": ["Sites are numbered by element in the order of the structure's list, and are given only where an element's atoms differ by 0.05 e or more.", "A Bader charge is not an oxidation state: in a salt it's usually smaller, and in an alloy it also counts how the atoms share the space.", "Our own script averages the atoms' charges, and gives any maximum of the density on a bond between two like atoms of a non-metal or metalloid to those atoms.", "Electrons between the atoms, as in an electride, count as an atom's unless the density has a maximum there."], "values": {"mean_charges_e": {"Y": 0.82, "Zn": -2.14, "In": -2.26}, "charges_of_unlike_sites_e": {"Y1": 1.15, "Y2": 0.68, "Y3": 1.24, "Y4": 0.2}, "mean_basin_volumes_Å3": {"Y": 24.0, "Zn": 34.6, "In": 46.1}}, "structure": {"cell": {"a": 16.279, "b": 5.17, "c": 8.312, "beta": 118.5}, "sites": [["Y", "4i", 0.108, 0, 0.463], ["Y", "4i", 0.1853, 0, 0.967], ["Y", "4i", 0.3485, 0, 0.7863], ["Y", "4i", 0.4366, 0, 0.2759], ["Zn", "4i", 0.2853, 0, 0.3789], ["In", "2a", 0, 0, 0]], "relaxed_in": "r²SCAN", "starting_structure": "a calculated one from the Alexandria database"}, "ground_state": {"method": "r²SCAN", "program": "our DFT code", "energy_above_hull_meV_per_atom": 47, "magnetic_order": "none"}, "run_times": {"this_property": ["Our DFT code, r²SCAN single point with Bader charges (11 atoms, 288 k-points): 18 s on 16 vCPUs (Intel Xeon)."]}}